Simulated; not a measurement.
{"formula": "SrNbO3", "space_group": "Cmcm", "property": "band gap", "method": {"name": "HSE06, without phonons or spin–orbit coupling", "program": "dft", "known_error": "In our tests HSE06 closed several narrow gaps, of up to 0.3 eV, and an optical one of 0.75 eV. A zero can also be false where the real crystal has a lower symmetry."}, "notes": ["The calculation keeps the crystal's symmetry, so it could miss a gap that needs orbitals or charges to order, or atoms to pair."], "structure": {"cell": {"a": 3.959, "b": 16.748, "c": 4.104}, "sites": [["Sr", "4c", 0, 0.1702, 0.25], ["Nb", "4c", 0, 0.4368, 0.25], ["O", "4c", 0, 0.3155, 0.25], ["O", "4c", 0, 0.5679, 0.25], ["O", "4c", 0, 0.9328, 0.25]], "relaxed_in": "r²SCAN", "starting_structure": "a calculated one from the Alexandria database"}, "values": {"band_gap_eV": 0.0}, "ground_state": {"method": "r²SCAN", "program": "dft", "energy_above_hull_meV_per_atom": 89, "band_gap_eV": 0.0, "magnetic_order": "none"}, "notes_on_the_results": {"notes": ["The remaining notes are on the crystal's structure and ground state.", "Another structure of this formula, a measured one (COD 1521114) in space group Pnma, lies 89 meV per atom below the crystal."]}, "run_times": {"this_property": ["HSE06 single point with band energies (10 atoms, 189 k-points, bands at 8 k-points): 40 s on 16 vCPUs (Intel Xeon).", "HSE06 single point (10 atoms, 189 k-points): 19 s on 16 vCPUs (Intel Xeon).", "Together these used 16 vCPU-minutes."]}}